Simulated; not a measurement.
{"formula": "BaY3(BO3)4", "space_group": "R32", "property": "electric field gradients and quadrupole couplings", "method": {"name": "r²SCAN", "program": "dft", "known_error": "In our tests on 74 crystals, none a known magnet or with a U, 83 quadrupole couplings lay typically 10% from the measured ones, but small ones can be far off, and in four salts with nearly degenerate d orbitals Fe's Mössbauer splittings were mostly 1.6 to 3 times too large."}, "notes": ["The gradients are for atoms at rest. Vzz is the tensor's principal value of largest size. A coupling is the size of eQVzz/h, for the isotope's tabulated quadrupole moment Q (Stone, IAEA, INDC(NDS)-0833, 2021). A site's number counts its element's sites in the structure's order.", "The gradients are those of the magnetic state, whose order, uneven filling of the orbitals or slight distortion can give a site a gradient or an asymmetry that the structure's symmetry forbids. Where it makes a site's atoms differ, the largest is given. An NQR line leaves out the hyperfine field of that order, which would split it.", "The remaining notes are on the crystal's structure and ground state.", "Without a U, r²SCAN can turn an insulating oxide or halide with moments into a metal.", "r²SCAN can give a metal moments that are too large, or that the real one lacks, and can choose the wrong order."], "caution": "Some of these results are doubtful; see the notes after them.", "values": {"sites": {"Ba": {"Vzz_1e21_V_per_m2": -4.73, "asymmetry": 0.0, "isotope": "137Ba", "quadrupole_coupling_size_MHz": 27.0, "highest_NQR_line_MHz": 13.5}, "Y": {"Vzz_1e21_V_per_m2": -4.53, "asymmetry": 0.84}, "B1": {"Vzz_1e21_V_per_m2": 2.76, "asymmetry": 0.0, "Vzz_axis": "along c", "isotope": "11B", "quadrupole_coupling_size_MHz": 2.71, "highest_NQR_line_MHz": 1.36}, "B2": {"Vzz_1e21_V_per_m2": 2.69, "asymmetry": 0.1, "Vzz_axis": "at 89° to its shortest bond (to O)", "isotope": "11B", "quadrupole_coupling_size_MHz": 2.64, "highest_NQR_line_MHz": 1.32}, "O1": {"Vzz_1e21_V_per_m2": 4.41, "asymmetry": 0.79, "isotope": "17O", "quadrupole_coupling_size_MHz": 2.73, "highest_NQR_line_MHz": 0.749}, "O2": {"Vzz_1e21_V_per_m2": 4.88, "asymmetry": 0.84, "isotope": "17O", "quadrupole_coupling_size_MHz": 3.02, "highest_NQR_line_MHz": 0.821}, "O3": {"Vzz_1e21_V_per_m2": 3.75, "asymmetry": 0.34, "isotope": "17O", "quadrupole_coupling_size_MHz": 2.32, "highest_NQR_line_MHz": 0.682}}}, "structure": {"cell": {"a": 10.252, "c": 8.785}, "sites": [["Ba", "3a", 0, 0, 0], ["Y", "9d", 0.545, 0, 0], ["B", "3b", 0, 0, 0.5], ["B", "9e", 0.4542, 0, 0.5], ["O", "9e", 0.5891, 0, 0.5], ["O", "9e", 0.8654, 0, 0.5], ["O", "18f", 0.0105, 0.2119, 0.1886]], "relaxed_in": "r²SCAN", "starting_structure": "a calculated one from the Alexandria database"}, "ground_state": {"method": "r²SCAN", "program": "dft", "energy_above_hull_meV_per_atom": 77, "magnetic_order": "ferromagnetic", "kind_of_order_is_decided_in_this_method": false}, "notes_on_the_results": {"notes": ["By Löwdin's projections, B1's p orbital along the axis of Vzz holds 0.51 electrons, and the two across it 0.63 each on average; B2's p orbital along the axis of Vzz holds 0.53 electrons, and the two across it 0.64 each on average. These counts move charge from anions to cations, so they compare only between sites with like neighbours, and to about 0.03 electron. In our tests an imbalance of under 0.2 electron followed the gradient poorly.", "At Ba, Y, O1, O2 and O3, a coarser mesh of k-points may change the gradient by up to a quarter, or by 0.04 × 10²¹ V/m² where it is small.", "Where the asymmetry is near 1, Vzz's sign and axis say little.", "The remaining notes are on the crystal's structure and ground state.", "The magnetic order is undecided, since no order with opposed spins was tried.", "The ground state's Fermi level lies about 0.3 eV below a gap of about 5.3 eV, with 1 hole between them for every 20 atoms. A functional without exact exchange, or a high symmetry, can spread out a carrier that the real crystal traps."]}, "run_times": {"this_property": ["r²SCAN single point with electric field gradients, 2 runs (20 atoms, spin-polarised): 44 s (325 k-points) and 83 s (800 k-points) on 16 vCPUs (AMD EPYC).", "r²SCAN single point (20 atoms, 325 k-points, spin-polarised): 66 s on 16 vCPUs (AMD EPYC).", "Together these used 51 vCPU-minutes."]}}